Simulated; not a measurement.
{"material": "PbHfO₃/LaSc₀.₇₅Lu₀.₂₅O₃ on KTaO₃(001)", "family": "junctions of perovskite oxides", "design": {"substrate": "KTaO3", "face": "001", "first": "PbHfO3", "second": "LaSc0.75Lu0.25O3"}, "junction": "PbHfO₃/LaSc₀.₇₅Lu₀.₂₅O₃ on KTaO₃(001)", "structure": "perovskite", "substrate": "KTaO₃", "face": "(001)", "method": {"program": "dft", "version": "0.2.0 for most permittivities and relaxations of superlattices", "settings": "PAW at 520 eV. Each layer is relaxed in r²SCAN as a strained bulk crystal. Its band edges are those of a dielectric-dependent hybrid, which is PBE0 with its share of exact exchange set once to the inverse of the layer's electronic permittivity in r²SCAN. r²SCAN adds the shifts from a finer k-mesh and from spin–orbit coupling. The potentials at the atoms of an r²SCAN superlattice line up the two layers, whose middles are held while the interfaces relax, and the barriers are the mean of its two interfaces'."}, "check_against_measurements": {"summary": "The barrier for holes was compared with five measured junctions (Schafranek et al., 2011; Treske et al., 2015; Baniecki et al., 2017; Kim et al., 2019; Hoffmann et al., 2026), which are too few for a verdict. Two of the five are photoemission values that their authors think 0.3 and 0.4 eV too small, and two more junctions were left out since laboratories disagree. Its mean error was 0.58 eV in a value, more than the measured values' mean size of 0.34 eV, and 0.43 eV in a change between two junctions, which beats predicting no change (0.73 eV) only through one of the five. Two barriers calculated as 1.1 eV were measured as 0.16 and 0.30 eV, and one calculated as −0.54 eV as 0.15 eV. HSE06, which hadn't been chosen beforehand, did better on the same five, with 0.37 eV in a value and 0.16 eV in a change. The barrier for electrons did worse than predicting no change, with a mean error of 1.2 eV on six junctions, whose values were derived from valence offsets and gaps, or from tunnelling fits that their authors call underestimates (Kim et al., 2017 and 2019; Cho et al., 2021). Alloys and the gaps are unchecked.", "properties": {"barrier for holes": {"bar": "missed, with too few cases, an error in a change of 0.43 eV, against a bar of 0.35 and 0.73 for predicting no change, and an error in a value of 0.58 eV, against a bar of 0.17", "least_change_taken_as_resolved": "0.75 eV"}}, "failed": {"barrier for electrons": "an error in a change of 0.83 eV, against a bar of 0.13 and 0.27 for predicting no change"}}, "warnings": "An alloy is one small ordered cell, the interfaces are undoped, and the atoms don't vibrate. Whether a layer could be grown, or would relax its strain, separate or take another structure, is untested. Each bulk layer keeps a centre of inversion, so a ferroelectric is calculated unpolarised. The superlattice's free planes can polarise. In five junctions with a titanate, barring their moves in the plane changed the r²SCAN line-up by up to 0.05 eV. Relaxed in the DFT code's r²SCAN, eleven alloys' lattice constants lay from 0.1% below to 0.8% above the interpolated ones, so an alloy's strains can be out by that much. Two B cations in equal amounts are in rock-salt order, whose gap may be far from a random alloy's. The layers share an AO plane at one interface and a BO₂ plane at the other, and the barriers are the mean of the two. Those planes leave no charge even where the cations' valences differ, so any electron gas is left out.", "definitions": "The barrier for electrons is the second layer's conduction edge less the first's, and that for holes is the first's valence edge less the second's. Of the four methods, the last is the result, and the only one that the check against measurements speaks of. The substrate only sets the lattice in the plane. Strain is positive under tension, against a lattice that in an alloy is interpolated linearly between calculated ones.", "barriers_from_the_first_layer_into_the_second_eV": {"r²SCAN": {"electrons": 1.719, "holes": -0.177}, "HSE06": {"electrons": 2.242, "holes": 0.335}, "dielectric-dependent hybrid": {"electrons": 2.331, "holes": 0.509}, "that hybrid with spin–orbit coupling": {"electrons": 2.679, "holes": 0.306}}, "calculated_alignment": "straddling (type I)", "layers": [{"material": "PbHfO₃", "is_an_ordered_model_of_an_alloy": false, "strains_along_the_cell_vectors_in_the_plane_percent": [-2.94, -2.94], "principal_strains_in_the_plane_percent": [-2.94, -2.94], "strain_along_the_growth_percent": 2.85, "mean_bonds_A": {"Hf–O": 2.072}, "mean_B_O_B_angles_degrees": {"in the plane": 154.0, "across the plane": 170.5}, "electronic_permittivity_r2scan": 5.86, "share_of_exact_exchange": 0.171, "orbitals_of_the_edges_r2scan": {"valence": {"O 2p": 0.753, "Pb 6s": 0.24}, "conduction": {"O 2s": 0.148, "O 2p": 0.049, "Hf 5s": 0.01, "Hf 5d": 0.044, "Pb 6p": 0.746}}, "gap_eV": {"r²SCAN": 2.703, "HSE06": 3.239, "dielectric-dependent hybrid": 3.385, "that hybrid with spin–orbit coupling": 3.048}, "structure_before_relaxing_A": {"symbols": ["O", "O", "O", "O", "O", "O", "O", "O", "O", "O", "O", "O", "Hf", "Hf", "Hf", "Hf", "Pb", "Pb", "Pb", "Pb"], "cell": [[5.643, 0.0, 0.0], [0.0, 5.643, 0.0], [0.0, 0.0, 8.370597]], "positions": [[1.269675, 1.551825, -0.209271], [4.091175, 1.269675, 0.209271], [1.551825, 4.373325, -0.209271], [4.373325, 4.091175, 0.209271], [0.282142, 0.0, 2.092649], [2.539358, 2.8215, 2.092649], [1.551825, 1.269675, 4.39457], [4.373325, 1.551825, 3.976028], [1.269675, 4.091175, 4.39457], [4.091175, 4.373325, 3.976028], [-0.282142, 0.0, 6.277948], [3.103642, 2.8215, 6.277948], [0.0, 0.0, 0.0], [2.8215, 2.8215, 0.0], [0.0, 0.0, 4.185299], [2.8215, 2.8215, 4.185299], [2.8215, 0.0, 2.092649], [0.0, 2.8215, 2.092649], [2.8215, 0.0, 6.277948], [0.0, 2.8215, 6.277948]]}, "structure_after_relaxing_A": {"symbols": ["O", "O", "O", "O", "O", "O", "O", "O", "O", "O", "O", "O", "Hf", "Hf", "Hf", "Hf", "Pb", "Pb", "Pb", "Pb"], "cell": [[5.643, 0.0, 0.0], [0.0, 5.643, 0.0], [0.0, -0.048126, 8.456277]], "positions": [[1.091976, 1.680899, 8.364551], [3.913476, 1.092475, 0.091726], [1.729524, 4.502399, 8.364551], [4.551024, 3.913975, 0.091726], [0.175719, -0.012032, 2.114069], [2.645781, 2.809468, 2.114069], [1.729524, 1.068412, 4.319865], [4.551024, 1.704962, 4.136413], [1.091976, 3.889912, 4.319865], [3.913476, 4.526462, 4.136413], [5.467281, -0.036095, 6.342208], [2.997219, 2.785405, 6.342208], [0.0, 0.0, 0.0], [2.8215, 2.8215, -0.0], [0.0, -0.024063, 4.228139], [2.8215, 2.797437, 4.228139], [2.766146, -0.012032, 2.114069], [0.055354, 2.809468, 2.114069], [2.876854, -0.036095, 6.342208], [-0.055354, 2.785405, 6.342208]]}}, {"material": "LaSc₀.₇₅Lu₀.₂₅O₃", "is_an_ordered_model_of_an_alloy": true, "strains_along_the_cell_vectors_in_the_plane_percent": [-2.34, -2.34], "principal_strains_in_the_plane_percent": [-2.34, -2.34], "strain_along_the_growth_percent": 2.17, "mean_bonds_A": {"Sc–O": 2.094, "Lu–O": 2.167}, "warning": "The spin–orbit shift of a valence edge with Lu 4f in it is r²SCAN's, and is too large. In LaLuO₃ the DFT code gives 0.21 eV in r²SCAN, and 0.04 eV in the hybrid itself.", "mean_B_O_B_angles_degrees": {"in the plane": 146.3, "across the plane": 148.9}, "electronic_permittivity_r2scan": 4.59, "share_of_exact_exchange": 0.218, "orbitals_of_the_edges_r2scan": {"valence": {"O 2p": 0.714, "Lu 4f": 0.252, "La 5d": 0.015, "La 4f": 0.006}, "conduction": {"O 2p": 0.026, "Sc 3d": 0.559, "Lu 5d": 0.051, "La 5d": 0.105, "La 4f": 0.258}}, "gap_eV": {"r²SCAN": 4.245, "HSE06": 5.816, "dielectric-dependent hybrid": 6.225, "that hybrid with spin–orbit coupling": 6.034}, "structure_before_relaxing_A": {"symbols": ["O", "O", "O", "O", "O", "O", "O", "O", "O", "O", "O", "O", "Sc", "Sc", "Sc", "Lu", "La", "La", "La", "La"], "cell": [[5.643, 0.0, 0.0], [0.0, 5.643, 0.0], [0.0, 0.0, 8.288746]], "positions": [[1.269675, 1.551825, -0.207202], [4.091175, 1.269675, 0.207202], [1.551825, 4.373325, -0.207202], [4.373325, 4.091175, 0.207202], [0.282173, 0.0, 2.072187], [2.539327, 2.8215, 2.072187], [1.269675, 1.551825, 4.351575], [4.091175, 1.269675, 3.937172], [1.551825, 4.373325, 4.351575], [4.373325, 4.091175, 3.937172], [-0.282173, 0.0, 6.21656], [3.103673, 2.8215, 6.21656], [0.0, 0.0, 0.0], [2.8215, 2.8215, 0.0], [0.0, 0.0, 4.144373], [2.8215, 2.8215, 4.144373], [2.8215, 0.0, 2.072187], [0.0, 2.8215, 2.072187], [2.8215, 0.0, 6.21656], [0.0, 2.8215, 6.21656]]}, "structure_after_relaxing_A": {"symbols": ["O", "O", "O", "O", "O", "O", "O", "O", "O", "O", "O", "O", "Sc", "Sc", "Sc", "Lu", "La", "La", "La", "La"], "cell": [[5.643, 0.0, 0.0], [0.0, 5.643, 0.0], [-0.031846, -0.004051, 8.349353]], "positions": [[1.131756, 1.656024, 7.914255], [3.984774, 1.157387, 0.437451], [1.62638, 4.481562, 7.911902], [4.479399, 3.982926, 0.435098], [0.552695, 0.165227, 2.076042], [2.259319, 2.985681, 2.037485], [1.05175, 1.683119, 4.657353], [3.958959, 1.080857, 3.67699], [1.652195, 4.558092, 4.672362], [4.559404, 3.95583, 3.691999], [5.058459, -0.169278, 6.273311], [3.351835, 2.653269, 6.311868], [-0.0, -0.0, -0.0], [2.8215, 2.8215, 0.0], [-0.015923, -0.002025, 4.174676], [2.805577, 2.819475, 4.174676], [2.887052, -0.219446, 2.041894], [-0.073181, 2.588073, 2.053645], [2.724103, 0.215395, 6.307459], [0.041335, 3.050876, 6.295708]]}}], "superlattice": {"thicknesses_A": {"LaSc₀.₇₅Lu₀.₂₅O₃": 23.0, "PbHfO₃": 27.5}, "atoms_held": [1, 3, 6, 8, 11, 14, 17, 20, 23, 26, 29, 31, 34, 36, 39, 42, 45, 48, 51, 53, 56, 59, 63, 66, 70, 73, 76, 79, 82, 85, 89, 92, 95, 98, 102, 105, 108, 111, 115, 118], "structure_before_relaxing_A": {"symbols": ["O", "O", "O", "O", "O", "O", "O", "O", "O", "O", "O", "O", "O", "O", "O", "O", "O", "O", "O", "O", "O", "O", "O", "O", "O", "O", "O", "O", "O", "O", "O", "O", "O", "Sc", "Sc", "Sc", "Sc", "Sc", "Sc", "Sc", "Sc", "Lu", "Lu", "Lu", "La", "La", "La", "La", "La", "La", "La", "La", "La", "La", "La", "O", "O", "O", "O", "O", "O", "O", "O", "O", "O", "O", "O", "O", "O", "O", "O", "O", "O", "O", "O", "O", "O", "O", "O", "O", "O", "O", "O", "O", "O", "O", "O", "O", "O", "O", "O", "O", "O", "O", "Hf", "Hf", "Hf", "Hf", "Hf", "Hf", "Hf", "Hf", "Hf", "Hf", "Hf", "Hf", "Hf", "Pb", "Pb", "Pb", "Pb", "Pb", "Pb", "Pb", "Pb", "Pb", "Pb", "Pb", "Pb", "Pb"], "cell": [[5.643, 0.0, 0.0], [0.0, 5.643, 0.0], [-0.087576, -0.16755, 50.443621]], "positions": [[1.076025, 1.492525, 50.008523], [1.131756, 1.656024, 7.914255], [1.09991, 1.651973, 16.263608], [3.952928, 1.153336, 8.786804], [3.921082, 1.149285, 17.136157], [1.570649, 4.318063, 50.00617], [1.62638, 4.481562, 7.911902], [1.594534, 4.477511, 16.261255], [4.447553, 3.978875, 8.784451], [4.415707, 3.974824, 17.133804], [0.552695, 0.165227, 2.076042], [0.520849, 0.161176, 10.425395], [0.489003, 0.157125, 18.774748], [2.259319, 2.985681, 2.037485], [2.227473, 2.98163, 10.386838], [2.195627, 2.977579, 18.736191], [1.05175, 1.683119, 4.657353], [1.019904, 1.679068, 13.006706], [0.988058, 1.675017, 21.356059], [3.958959, 1.080857, 3.67699], [3.927113, 1.076806, 12.026343], [3.895267, 1.072755, 20.375696], [1.652195, 4.558092, 4.672362], [1.620349, 4.554041, 13.021715], [1.588503, 4.54999, 21.371068], [4.559404, 3.95583, 3.691999], [4.527558, 3.951779, 12.041352], [4.495712, 3.947728, 20.390705], [5.058459, 5.473722, 6.273311], [5.026613, 5.469671, 14.622664], [3.351835, 2.653269, 6.311868], [3.319989, 2.649218, 14.661221], [3.288143, 2.645167, 23.010574], [-0.0, -0.0, 0.0], [5.611154, -0.004051, 8.349353], [5.579308, -0.008102, 16.698706], [2.789654, 2.817449, 8.349353], [2.757808, 2.813398, 16.698706], [5.627077, -0.002025, 4.174676], [5.595231, -0.006076, 12.524029], [5.563385, -0.010127, 20.873382], [2.805577, 2.819475, 4.174676], [2.773731, 2.815424, 12.524029], [2.741885, 2.811373, 20.873382], [2.887052, 5.423554, 2.041894], [2.855206, 5.419503, 10.391247], [2.82336, 5.415452, 18.7406], [5.569819, 2.588073, 2.053645], [5.537973, 2.584022, 10.402998], [5.506127, 2.579971, 18.752351], [2.724103, 0.215395, 6.307459], [2.692257, 0.211344, 14.656812], [0.041335, 3.050876, 6.295708], [0.009489, 3.046825, 14.645061], [-0.022357, 3.042774, 22.994414], [1.004399, 1.705853, 24.983064], [1.004399, 1.657727, 33.439341], [1.004399, 1.609601, 41.895618], [3.8259, 1.069303, 25.166516], [3.8259, 1.021177, 33.622793], [3.8259, 0.973051, 42.07907], [3.913476, 1.092475, 0.091726], [1.641948, 4.527353, 24.983064], [1.641948, 4.479227, 33.439341], [1.641948, 4.431101, 41.895618], [4.463448, 3.890803, 25.166516], [4.463448, 3.842677, 33.622793], [4.463448, 3.794551, 42.07907], [4.551024, 3.913975, 0.091726], [0.088142, -0.035204, 27.188859], [0.088142, -0.08333, 35.645136], [0.088142, -0.131456, 44.101413], [2.558204, 2.786296, 27.188859], [2.558204, 2.73817, 35.645136], [2.558205, 2.690044, 44.101413], [1.641948, 1.04524, 29.394655], [1.641948, 0.997114, 37.850932], [1.641948, 0.948988, 46.307209], [4.463448, 1.68179, 29.211203], [4.463448, 1.633664, 37.66748], [4.463448, 1.585538, 46.123757], [1.004399, 3.86674, 29.394655], [1.004399, 3.818614, 37.850932], [1.004399, 3.770488, 46.307209], [3.8259, 4.50329, 29.211203], [3.8259, 4.455164, 37.66748], [3.8259, 4.407038, 46.123757], [5.379704, -0.011141, 22.960721], [5.379705, -0.059267, 31.416998], [5.379704, -0.107393, 39.873275], [5.379704, -0.155519, 48.329552], [2.909642, 2.762233, 31.416998], [2.909642, 2.714107, 39.873275], [2.909642, 2.665981, 48.329552], [5.555424, -0.023172, 25.07479], [5.555424, -0.071298, 33.531067], [5.555424, -0.119424, 41.987344], [2.733923, 2.798328, 25.07479], [2.733923, 2.750202, 33.531067], [2.733924, 2.702076, 41.987344], [2.8215, 2.8215, -0.0], [5.555424, -0.047235, 29.302929], [5.555424, -0.095361, 37.759206], [5.555424, -0.143487, 46.215483], [2.733923, 2.774265, 29.302929], [2.733923, 2.726139, 37.759206], [2.733923, 2.678013, 46.215483], [2.67857, -0.035204, 27.188859], [2.67857, -0.08333, 35.645136], [2.67857, -0.131456, 44.101413], [-0.032223, 2.786296, 27.188859], [-0.032223, 2.73817, 35.645136], [-0.032223, 2.690044, 44.101413], [2.789278, -0.011141, 22.960721], [2.789278, -0.059267, 31.416998], [2.789278, -0.107393, 39.873275], [2.789278, -0.155519, 48.329552], [5.50007, 2.762233, 31.416998], [5.50007, 2.714107, 39.873275], [5.50007, 2.665981, 48.329552]]}, "structure_after_relaxing_A": {"symbols": ["O", "O", "O", "O", "O", "O", "O", "O", "O", "O", "O", "O", "O", "O", "O", "O", "O", "O", "O", "O", "O", "O", "O", "O", "O", "O", "O", "O", "O", "O", "O", "O", "O", "Sc", "Sc", "Sc", "Sc", "Sc", "Sc", "Sc", "Sc", "Lu", "Lu", "Lu", "La", "La", "La", "La", "La", "La", "La", "La", "La", "La", "La", "O", "O", "O", "O", "O", "O", "O", "O", "O", "O", "O", "O", "O", "O", "O", "O", "O", "O", "O", "O", "O", "O", "O", "O", "O", "O", "O", "O", "O", "O", "O", "O", "O", "O", "O", "O", "O", "O", "O", "Hf", "Hf", "Hf", "Hf", "Hf", "Hf", "Hf", "Hf", "Hf", "Hf", "Hf", "Hf", "Hf", "Pb", "Pb", "Pb", "Pb", "Pb", "Pb", "Pb", "Pb", "Pb", "Pb", "Pb", "Pb", "Pb"], "cell": [[5.643, 0.0, 0.0], [0.0, 5.643, 0.0], [-0.087576, -0.16755, 50.443621]], "positions": [[0.991527, 1.58162, 50.281105], [1.131756, 1.656024, 7.914255], [1.097416, 1.649656, 16.260143], [3.952928, 1.153336, 8.786804], [3.91396, 1.139784, 17.123147], [1.665565, 4.405131, 50.257878], [1.62638, 4.481562, 7.911902], [1.594174, 4.47516, 16.260914], [4.447553, 3.978875, 8.784451], [4.413553, 3.971238, 17.136788], [0.51032, 0.144545, 2.099782], [0.520849, 0.161176, 10.425395], [0.474533, 0.141492, 18.761548], [2.313902, 2.952586, 2.035093], [2.227473, 2.98163, 10.386838], [2.207687, 2.966692, 18.732398], [1.042784, 1.695447, 4.64227], [1.019904, 1.679068, 13.006706], [0.859614, 1.780283, 21.213656], [3.951691, 1.082686, 3.6943], [3.927113, 1.076806, 12.026343], [3.898073, 1.074729, 20.312991], [1.660983, 4.570018, 4.65807], [1.620349, 4.554041, 13.021715], [1.569563, 4.532941, 21.253845], [4.562007, 3.950873, 3.713293], [4.527558, 3.951779, 12.041352], [4.478241, 3.94718, 20.471839], [5.060098, 5.474211, 6.278847], [5.026613, 5.469671, 14.622664], [3.349518, 2.654258, 6.316298], [3.319989, 2.649218, 14.661221], [3.212557, 2.839308, 23.046352], [0.034072, -0.03564, -0.007955], [5.611154, -0.004051, 8.349353], [5.572176, -0.007537, 16.692796], [2.789654, 2.817449, 8.349353], [2.759073, 2.804579, 16.697036], [5.616365, -0.003754, 4.180692], [5.595231, -0.006076, 12.524029], [5.572162, 0.005173, 20.82663], [2.812481, 2.823886, 4.192568], [2.773731, 2.815424, 12.524029], [2.728012, 2.756383, 20.870403], [2.859583, 5.439661, 2.050969], [2.855206, 5.419503, 10.391247], [2.808811, 5.391197, 18.724694], [5.573467, 2.575172, 2.065944], [5.537973, 2.584022, 10.402998], [5.505226, 2.587298, 18.773501], [2.724889, 0.214468, 6.310299], [2.692257, 0.211344, 14.656812], [0.040845, 3.050331, 6.297414], [0.009489, 3.046825, 14.645061], [-0.029173, 3.06693, 22.912643], [1.02194, 1.743167, 24.792403], [1.004399, 1.657727, 33.439341], [1.007919, 1.607455, 41.902555], [3.868588, 1.143599, 25.369069], [3.8259, 1.021177, 33.622793], [3.830606, 0.977351, 42.086793], [3.997514, 1.212487, 0.432976], [1.554634, 4.471467, 24.75715], [1.641948, 4.479227, 33.439341], [1.645459, 4.433408, 41.87508], [4.463806, 3.947451, 25.277911], [4.463448, 3.842677, 33.622793], [4.466371, 3.791821, 42.066039], [4.438667, 4.008806, 0.426812], [0.190481, -0.098364, 27.194794], [0.088142, -0.08333, 35.645136], [0.097784, -0.176895, 44.098863], [2.480896, 2.887019, 27.197008], [2.558204, 2.73817, 35.645136], [2.549395, 2.740991, 44.096292], [1.659326, 1.04663, 29.393512], [1.641948, 0.997114, 37.850932], [1.615431, 0.971813, 46.323634], [4.446212, 1.667887, 29.172247], [4.463448, 1.633664, 37.66748], [4.459372, 1.590479, 46.04706], [1.011733, 3.877796, 29.464211], [1.004399, 3.818614, 37.850932], [1.023002, 3.791264, 46.353808], [3.852512, 4.494893, 29.197407], [3.8259, 4.455164, 37.66748], [3.805149, 4.418571, 46.11613], [5.184243, -0.119232, 23.018605], [5.375493, -0.031792, 31.417928], [5.379704, -0.107393, 39.873275], [5.274548, -0.016006, 48.308642], [2.919586, 2.748455, 31.418627], [2.909642, 2.714107, 39.873275], [2.989621, 2.655789, 48.323949], [5.536266, 0.051753, 25.064586], [5.555424, -0.071298, 33.531067], [5.555894, -0.119045, 41.992274], [2.778613, 2.83182, 25.07597], [2.733923, 2.750202, 33.531067], [2.733936, 2.702742, 41.984205], [2.779383, 2.805044, -0.039232], [5.573116, -0.031181, 29.300338], [5.555424, -0.095361, 37.759206], [5.53798, -0.156362, 46.232302], [2.729682, 2.785809, 29.301633], [2.733923, 2.726139, 37.759206], [2.739743, 2.66951, 46.202474], [2.704288, -0.044087, 27.252195], [2.67857, -0.08333, 35.645136], [2.668562, -0.153402, 44.099316], [-0.037213, 2.870432, 27.189967], [-0.032223, 2.73817, 35.645136], [-0.033876, 2.708278, 44.089168], [2.700959, 0.048089, 22.907713], [2.794974, -0.047295, 31.428251], [2.789278, -0.107393, 39.873275], [2.768708, -0.210052, 48.295456], [5.498369, 2.761112, 31.428816], [5.50007, 2.714107, 39.873275], [5.519463, 2.519806, 48.317436]]}}, "run_times": ["r²SCAN relaxation of a strained layer in the DFT code, 4 runs (20 atoms): 58 to 170 s each on 16 vCPUs (AMD EPYC, Intel Xeon).", "r²SCAN bands and permittivity of a strained layer in the DFT code, 2 runs (20 atoms): 134 to 182 s each on 16 vCPUs (AMD EPYC, Intel Xeon).", "r²SCAN, HSE06, dielectric-dependent hybrid and spin–orbit levels of a strained layer in the DFT code, 2 runs (20 atoms): 179 to 344 s each on 16 vCPUs (AMD EPYC, Intel Xeon).", "r²SCAN relaxation of the superlattice (120 atoms): 601 s on 16 vCPUs (Intel Xeon)."]}